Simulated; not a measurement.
{"formula": "Sr6Sc2Al4O15", "space_group": "C2", "property": "large polarons", "method": {"name": "r²SCAN, by Fröhlich's model and Feynman's solution of it, from the band masses, the Born charges and the vibrations at Γ", "program": "dft", "known_error": "In our tests on six simple semiconductors and halides, the electrons' coupling lay within 20% of the value that follows from measurements in five (listed by Devreese, arXiv:cond-mat/0004497) and was half of it in CuCl (whose measured phonon we took from memory), and holes, edges of d or f bands and compounds of Pb, Bi or Po weren't tested."}, "notes": ["Masses are in electron masses, at the polar phonons' energy from each band edge, and α is the Fröhlich coupling. The model leaves out short-range forces, which can trap a carrier whatever its α.", "Here k is in the reciprocal vectors of the cell that is given.", "The remaining notes are on the crystal's structure and ground state.", "The gap in r²SCAN is typically 20 to 30% too narrow, by our tests."], "structure": {"cell": {"a": 17.215, "b": 5.626, "c": 7.559, "beta": 91.33}, "sites": [["Sr", "2a", 0, 0, 0], ["Sr", "2b", 0, 0.9401, 0.5], ["Sr", "4c", 0.1621, 0.5464, 0.9722], ["Sr", "4c", 0.1736, 0.5268, 0.4983], ["Sc", "4c", 0.1583, 0.0263, 0.2489], ["Al", "4c", 0.0153, 0.5007, 0.2283], ["Al", "4c", 0.1923, 0.0352, 0.7552], ["O", "2a", 0, 0.4846, 0], ["O", "4c", 0.0549, 0.2225, 0.2779], ["O", "4c", 0.0707, 0.6064, 0.6894], ["O", "4c", 0.0874, 0.7222, 0.2537], ["O", "4c", 0.1401, 0.03, 0.9535], ["O", "4c", 0.1616, 0.0296, 0.5303], ["O", "4c", 0.2383, 0.3012, 0.2278], ["O", "4c", 0.2472, 0.3006, 0.7664]], "relaxed_in": "r²SCAN", "starting_structure": "a guess, made by putting other elements into another crystal's structure, and relaxing or resizing it with learned potentials"}, "values": {"electron_frohlich_coupling": 2.75, "electron_polaron_binding_meV": 163, "electron_polaron_mass_m_e": 0.98, "hole_frohlich_coupling": null, "hole_polaron_binding_meV": null, "hole_polaron_mass_m_e": null, "mean_longitudinal_polar_phonon_meV": 57}, "ground_state": {"method": "r²SCAN", "program": "dft", "energy_above_hull_meV_per_atom": 0, "magnetic_order": "none"}, "notes_on_the_results": {"notes": ["ε∞ is 3.38 and ε₀ is 16.0, and 1/ε∞ − 1/ε₀, as a mean over directions, is 0.233. The longitudinal polar modes that screen most lie between 26 and 108 meV. One mean stands for them only roughly.", "Electrons, at Γ: the conductivity mass is 0.56, and α uses ⟨√m⟩² = 0.54. Summed over the polar modes, α is 2.75, and with a mean phonon of 57 meV the length √(ħ/2mω) is 11.1 Å. The polaron is bound by 163 meV, and its mass is 0.98.", "Holes, at the zone-boundary point k = (0, 0, 0.5): the conductivity mass is 5.3, and α uses ⟨√m⟩² = 5.0. Summed over the polar modes, α is 8.25, and with a mean phonon of 57 meV the length √(ħ/2mω) is 3.7 Å. The polaron is bound by 581 meV, and its mass is 370. With the band's anisotropy, the coupling adds to the polaron's mass, to first order, as α = 11.45 would in a round band. By direction and band, the masses run from about 1.6 to 24 or more, so one mass stands for them only roughly. The polaron's binding and mass are unsure, since so strongly coupled a carrier may well trap itself and hop, which a large polaron's model doesn't describe. Many carriers would lie further from the edge than the band was followed, so the conductivity mass and the polaron's mass are rough. None of these numbers for the holes counts as a value, since in r²SCAN another valley at a point near k = (1, 0.22, 0), or a flat stretch of the band, lies within 0.05 eV of their edge, and the model leaves that out.", "Each band within 0.12 eV of an edge is calculated out to 0.4 Å⁻¹ from it, and interpolated smoothly between the calculated directions. The conductivity mass is from the carriers' mean squared speed in those bands, by Boltzmann's weights. Their kT is set to two fifths of the phonons' energy, so that a parabolic band's current would be carried at that energy.", "For the coupling and the range of masses, a band is taken as a parabola in each direction, which understates α and the polaron's mass where it flattens further out. Where it doesn't reach the phonons' energy, the parabola is fitted where it comes nearest to that, and is rough. In the coupling, a split-off band counts by its Boltzmann factor at 300 K, or is left out if it's over 0.04 eV away and flat in some direction. A polaron's mass is the conductivity mass times the factor that Feynman's whole solution gives for the ellipsoid that best fits its band."]}, "run_times": {"this_property": ["r²SCAN DFPT Γ-point phonons, permittivity and Born charges with their ground state (27 atoms, 24 k-points, further k-points of its own for the field's response): 82 s on 16 vCPUs (Intel Xeon).", "r²SCAN single point with band energies, 4 runs (27 atoms, 24 k-points): from 11 s (bands at 20 k-points) to 27 s (bands at 105 k-points) on 16 vCPUs, summing to 85 s.", "Together these used 45 vCPU-minutes."]}}